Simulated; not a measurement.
{"formula": "YBiFe2O6", "space_group": "R3", "property": "refractive index and optical absorption", "method": {"name": "r²SCAN+U by independent particles, moved to HSE06's gap, without excitons, local fields, phonons or spin–orbit coupling", "program": "dft", "known_error": "We have no test on magnets, and in our tests on 54 other crystals with direct gaps over 1.2 eV, it missed the refractive index measured below the gap by 3% on average."}, "notes": ["In a magnet one shift for all transitions is crude, and those within an ion's own shell, which colour many such crystals, are missing. If p, d or f levels of Bi form a band edge, spin–orbit coupling mixes them, which can brighten a weak or forbidden transition, though not one that parity forbids.", "Spin–orbit coupling, which is left out, narrows the band gap by an estimated 0.10 eV, and may move the onsets by as much.", "The onsets share the error of HSE06's gap. In our tests on 44 magnetic insulators of 3d metals, HSE06 missed the measured gap, mostly an edge of absorption, by 0.7 eV on average, and was usually too wide.", "Coordinates of k are in the reciprocal axes of the conventional cell.", "The remaining notes are on the crystal's structure and ground state.", "In our tests on oxides, the gap in r²SCAN with a U missed measured ones by 0.5 eV on average, and was about as often too wide as too narrow.", "With spin–orbit coupling a gap in r²SCAN+U is usually too narrow, so it needn't be nearer the real one than the gap without.", "r²SCAN+U can choose the wrong magnetic order, or give one to a crystal that really has none."], "values": {"refractive_index_at_long_wavelengths": 2.34, "electronic_permittivity": 5.48, "refractive_index_at_589_nm": 2.46, "refractive_index_at_589_nm_by_polarisation": {"across c": 2.49, "along c": 2.39}, "birefringence_at_long_wavelengths": 0.079, "birefringence_at_589_nm": 0.097, "abbe_number": 14, "onset_of_direct_absorption_at_1_per_μm_eV": 3.27, "onset_above_band_gap_eV": 0.18, "onset_of_direct_absorption_at_10_per_μm_eV": 3.52, "direct_absorption_at_589_nm_per_μm": 0, "efficiency_of_an_ideal_solar_cell_0.5_μm_thick_by_direct_absorption_percent": 2.2}, "structure": {"cell": {"a": 5.507, "c": 13.753}, "sites": [["Y", "3a", 0, 0, 0], ["Bi", "3a", 0, 0, 0.5004], ["Fe", "3a", 0, 0, 0.224], ["Fe", "3a", 0, 0, 0.7265], ["O", "9b", 0.076, 0.3515, 0.292], ["O", "9b", 0.0971, 0.7487, 0.7939]], "relaxed_in": "r²SCAN+U (U = 2.5 eV on Fe)", "starting_structure": "a calculated one from the Open Quantum Materials Database"}, "ground_state": {"method": "r²SCAN+U", "program": "dft", "energy_above_hull_meV_per_atom": 41, "magnetic_order": "ferrimagnetic"}, "notes_on_the_results": {"notes": ["Every transition is moved up by 0.81 eV, which makes the least direct gap 3.27 eV, as in HSE06. The band gap in HSE06 is 3.10 eV, and without a phonon or the flip of a spin nothing is absorbed between the two.", "The transition across r²SCAN+U's least direct gap, at a point near k = (0.11, 0.13, 1.47), is weak: its Kane energy 2|p|²/m is 0.21 eV, as a mean over polarisations (0.20 across c and 0.22 along c). The first transition at that point whose mean Kane energy is 1 eV or more lies 1.61 eV higher.", "Up to 10 eV, the mean ε₂, smoothed by 0.1 eV, has peaks of 3.1 at 3.8 eV, 7.2 at 5.2 eV and 6.3 at 6.8 eV.", "Sunlight (AM1.5G) offers 1.4 mA/cm² above the band gap of 3.10 eV, of which a film 500 nm thick on a mirror, with no reflection at its front, absorbs 0.8 by direct transitions. With only the radiative loss of a perfect absorber with that gap, a film's efficiency would be 2.2%.", "The remaining notes are on the crystal's structure and ground state.", "Its opposed Fe moments are equal, as in an antiferromagnet, and it counts as ferrimagnetic only because no symmetry relates their sites."]}, "run_times": {"this_property": ["HSE06 single point with band energies (10 atoms, 4×4×4 k-mesh, bands at 2 k-points, spin-polarised): 36 s on 16 vCPUs (AMD EPYC).", "r²SCAN+U single point with independent-particle optics, 2 runs (10 atoms, 7×7×7 k-mesh, spin-polarised): 60 s (1 k-point for the optics, 30 empty bands) and 19 min (43 empty bands, k·p interpolation between the k-points) on 4 vCPUs (AMD EPYC).", "Together these used 88 vCPU-minutes."]}}